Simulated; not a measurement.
{"formula": "FrPuF6", "space_group": "R-3", "property": "relaxed structure and formation energy", "method": {"name": "r²SCAN+U (U = 1 eV on Pu)", "program": "dft", "known_error": "On 18 oxides and halides of Np and Pu in our tests, each left out of the fit of its elements' energies, it missed measured formation enthalpies by 0.04 eV per atom on average, but, partly against estimated enthalpies, it put some halides 0.05 to 0.27 too low."}, "notes": ["DFT took every step of the relaxation. No distortion of lower symmetry was looked for, except any that an order of spins or orbitals brings, so the crystal may be unstable against one.", "The values with spin–orbit coupling rest on a further run, with no atom moved and the spins started along c. All the others leave it out.", "The hull is built from a list of measured and predicted phases of these elements, in the same method. Most of those were relaxed by a learned potential and then loosely by DFT, which in a few left the potential's cell as it was.", "The energies of the metals with a U, and of O₂, F₂ and Cl₂, each have a shift that is fitted to measured formation enthalpies.", "The density takes Pu's mass number as 244.", "The formation energy is relative to bcc Fr (a calculated form, as the solid has never been made), Pu's fitted energy and F₂'s fitted energy.", "Our list of phases has no other structure of this formula, so none was compared.", "Nearly all the compounds of Fr from which the hull is built are copies of like elements' compounds, so a missing competing phase is likelier than usual.", "The moments on plutonium are the spins alone, without the orbital moment, which opposes the spin and is usually as large or larger. The real moments on plutonium, and their order, may be quite different, or they may vanish.", "Francium and plutonium have no stable isotopes, so this crystal is radioactive.", "The formation energy isn't corrected for spin–orbit coupling.", "In our tests on NpO₂ and PuO₂, the gap in r²SCAN+U was 0.9 to 1.4 eV too narrow (against the measured gaps in McCleskey et al., J. Appl. Phys. 113, 013515, 2013).", "With spin–orbit coupling a gap in r²SCAN+U is usually too narrow, so it needn't be nearer the real one than the gap without.", "r²SCAN+U can choose the wrong magnetic order, or give one to a crystal that really has none."], "caution": "Some of these results are doubtful; see the notes after them.", "structure": {"cell": {"a": 8.119, "c": 8.435}, "sites": [["Fr", "3a", 0, 0, 0], ["Pu", "3b", 0, 0, 0.5], ["F", "18f", 0.0449, 0.2228, 0.6459]], "relaxed_in": "r²SCAN+U (U = 1 eV on Pu)", "before_relaxation": {"source": "a guess, made by putting other elements into another crystal's structure, with its cell estimated from like compounds, by learned potentials and a fit to DFT's volumes", "space_group": "R-3", "cell": {"a": 8.05, "c": 8.346}, "sites": [["Fr", "3a", 0, 0, 0], ["Pu", "3b", 0, 0, 0.5], ["F", "18f", 0.0511, 0.2268, 0.651]]}}, "values": {"formation_energy_eV_per_atom": -3.361, "energy_above_hull_meV_per_atom": 0, "band_gap_eV": 2.37, "gap_is_direct": true, "least_direct_gap_eV": 2.37, "density_g_per_cm3": 6.01, "volume_Å3_per_atom": 20.07, "magnetic_order": "ferromagnetic", "kind_of_order_is_decided_in_this_method": false, "net_moment_μB_per_formula_unit": 3.0, "band_gap_with_spin_orbit_eV": 2.26, "dimensions_of_bonding": 3, "is_polar": false, "nearest_neighbours_Å": {"Pu–F": 2.06, "Fr–F": 3.17}, "neighbours": {"Fr": "12 F (6 at 3.17 and 6 at 3.42 Å) [FrF₁₂ cuboctahedron]", "Pu": "6 F at 2.06 Å [PuF₆ octahedron]", "F": "1 Pu at 2.06 Å and 2 Fr at 3.17 and 3.42 Å"}, "lowest_mixture_of_other_formulas": [{"formula": "Fr2PuF6", "space_group": "P-3m1", "share_of_atoms": 0.562, "formation_energy_eV_per_atom": -3.512, "structure_is_by_analogy": true}, {"formula": "PuF6", "space_group": "Pnma", "share_of_atoms": 0.438, "formation_energy_eV_per_atom": -2.898, "structure_is_from": "Alexandria"}], "energy_above_that_mixture_meV_per_atom": -118}, "notes_on_the_results": {"notes": ["The lowest orders that were compared lie within 1 meV per magnetic atom of each other, so in this method the crystal would order only below about 10 K, if at all, unless other pairs of spins couple more strongly.", "The relaxed crystal is itself among the listed phases, one built by analogy with a form of CsUF₆.", "The magnetic order is undecided, since the lowest states are too close to rank with confidence.", "Occupations of the f shells' natural orbitals, out of 1 for each spin, with U = 1 eV on Pu: Pu, majority 0.98 × 3, 0.26 × 3, 0.00 and minority 0.19 × 2, 0.18, 0.07 × 3, 0.00. These 5f orbitals are found without spin–orbit coupling, which would mix them, so the real states are combinations of them.", "The electrons with a U may settle in several states, and this is the lowest that a search found in this cell.", "The band gap is direct, at the zone-boundary point k = (0.5, 0.5, 0). Both edges of the gap belong to the majority spin. The conduction bands are as low at the zone-boundary point k = (0, 1, 0.5), to within 0.01 eV. Here k is in the reciprocal axes of the conventional cell."]}, "run_times": {"relaxation_and_ground_state": ["r²SCAN+U single point, 11 runs: from 14 s (8 atoms, 81 k-points, light settings) to 64 s (8 atoms, 81 k-points, spin-polarised) on 4 vCPUs (Intel Xeon), summing to 5.8 min.", "r²SCAN+U single point, 5 runs (spin-polarised): from 9 s (16 atoms, 40 k-points, light settings) to 31 s (16 atoms, 5×5×5 k-mesh) on 16 vCPUs, summing to 1.8 min.", "r²SCAN+U search for the lowest filling of the orbitals, 2 runs (8 atoms, 3×3×3 k-mesh, spin-polarised, light settings): 19 s to 3.0 min each on 4 vCPUs (Intel Xeon).", "r²SCAN+U relaxation (8 atoms, 81 k-points, spin-polarised, 6 steps): 27 s on 16 vCPUs (Intel Xeon).", "r²SCAN+U single point with band energies, 2 runs (8 atoms, 250 k-points, spin-polarised): 17 s (bands at 66 k-points) and 27 s (bands at 72 k-points) on 16 vCPUs (Intel Xeon).", "r²SCAN+U single point with band energies (8 atoms, 54 k-points, bands at 11 k-points, spin-polarised): 31 s on 4 vCPUs (Intel Xeon).", "r²SCAN+U+SOC single point with band energies (8 atoms, 54 k-points, bands at 11 k-points): 2.2 min on 4 vCPUs (Intel Xeon).", "r²SCAN+U+SOC single point with band energies (8 atoms, 54 k-points, with a search for the band edges over many further k-points): 34 s on 16 vCPUs (AMD EPYC).", "Together these used 1.7 vCPU-hours."]}}